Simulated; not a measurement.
{"formula": "Sc6C2SeS3", "space_group": "C2/m", "property": "electric field gradients and quadrupole couplings", "method": {"name": "r²SCAN", "program": "dft", "known_error": "In our tests on 74 crystals, 83 quadrupole couplings of various elements lay typically 10% from the measured ones, and within 25% four times in five, though small ones can be far off."}, "notes": ["The gradients are for atoms at rest. Vzz is the tensor's principal value of largest size. A coupling is the size of eQVzz/h, for the isotope's tabulated quadrupole moment Q (Stone, IAEA, INDC(NDS)-0833, 2021). A site's number counts its element's sites in the structure's order."], "caution": "Some of these results are doubtful; see the notes after them.", "values": {"sites": {"Sc1": {"Vzz_1e21_V_per_m2": 1.21, "asymmetry": 0.52, "Vzz_axis": "at 80° to its shortest bond (to C)", "isotope": "45Sc", "quadrupole_coupling_size_MHz": 6.43, "highest_NQR_line_MHz": 1.34}, "Sc2": {"Vzz_1e21_V_per_m2": 0.98, "asymmetry": 0.86, "Vzz_axis": "at 64° to its shortest bond (to C)", "isotope": "45Sc", "quadrupole_coupling_size_MHz": 5.2, "highest_NQR_line_MHz": 1.03}, "Sc3": {"Vzz_1e21_V_per_m2": -1.74, "asymmetry": 0.26, "Vzz_axis": "along a (towards a neighbouring C)", "isotope": "45Sc", "quadrupole_coupling_size_MHz": 9.25, "highest_NQR_line_MHz": 1.97}, "C": {"Vzz_1e21_V_per_m2": -0.42, "asymmetry": 0.3}, "Se": {"Vzz_1e21_V_per_m2": 4.23, "asymmetry": 0.33}, "S1": {"Vzz_1e21_V_per_m2": 1.6, "asymmetry": 0.18, "isotope": "33S", "quadrupole_coupling_size_MHz": 2.69, "highest_NQR_line_MHz": 1.35}, "S2": {"Vzz_1e21_V_per_m2": 1.51, "asymmetry": 0.0, "isotope": "33S", "quadrupole_coupling_size_MHz": 2.53, "highest_NQR_line_MHz": 1.27}}}, "structure": {"cell": {"a": 15.716, "b": 3.545, "c": 7.328, "beta": 103.39}, "sites": [["Sc", "4i", 0.1748, 0, 0.1305], ["Sc", "4i", 0.178, 0, 0.5637], ["Sc", "4i", 0.4781, 0, 0.7255], ["C", "4i", 0.3303, 0, 0.6615], ["Se", "2a", 0, 0, 0], ["S", "2c", 0, 0, 0.5], ["S", "4i", 0.3383, 0, 0.165]], "relaxed_in": "r²SCAN", "starting_structure": "a calculated one from the Alexandria database"}, "ground_state": {"method": "r²SCAN", "program": "dft", "energy_above_hull_meV_per_atom": 25, "magnetic_order": "none"}, "notes_on_the_results": {"notes": ["At Sc3, a coarser mesh of k-points changes the gradient by 6%.", "At C, Se, S1 and S2, a coarser mesh of k-points may change the gradient by up to a quarter, or by 0.04 × 10²¹ V/m² where it is small.", "Where the asymmetry is near 1, Vzz's sign and axis say little."]}, "run_times": {"this_property": ["r²SCAN single point with electric field gradients, 2 runs (12 atoms): 12 s (540 k-points) and 21 s (972 k-points) on 16 vCPUs (AMD EPYC)."]}}